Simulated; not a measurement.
{"formula": "La2NiRhZn4", "space_group": "Amm2", "property": "surface energy and work function", "of": {"face": "(0 1 0)", "termination": "La2NiRhZn4, with La2NiRhZn4 at 2.04 Å beneath it as cut"}, "method": {"name": "r²SCAN on a slab", "program": "dft", "known_error": "In our r²SCAN tests, work functions were 0.2 eV too low on average and up to 0.7 (37 faces of 16 crystals), and five elements' mean surface energies within 21% of measurement; compounds' are untested."}, "notes": ["The slab has no spin, so any moment that Ni would take up at the face is left out.", "The surface stress is rough: in our test on one face of a metal, it went from 0.8 to 1.9 N/m with the mesh and the thickness.", "The cut breaks 21.4 La–Zn (3.19 to 3.37 Å), 5.4 Ni–Zn (2.55 Å), 5.4 Rh–Zn (2.62 Å), 5.4 Zn–Zn (2.78 Å), 2.7 La–Ni (3.06 Å) and 2.7 La–Rh (3.07 Å) bonds per nm², for the two new faces together.", "The slab is bare and stoichiometric. A learned potential (PET-OMat) chose its cut and starting positions, from which r²SCAN relaxed it. A reconstruction may have been missed, and no other thickness was tried."], "structure": {"cell": {"a": 7.584, "b": 4.081, "c": 9.837}, "sites": [["La", "2a", 0, 0, 0], ["La", "2b", 0.5, 0, 0.1142], ["Ni", "2a", 0, 0, 0.268], ["Rh", "2b", 0.5, 0, 0.8479], ["Zn", "4c", 0.1909, 0, 0.7179], ["Zn", "4c", 0.2919, 0, 0.3934]], "relaxed_in": "r²SCAN", "starting_structure": "a calculated one from the Open Quantum Materials Database", "slab": {"atoms": 48, "thickness_A": 12.2, "surface_cell": {"a": 7.58, "b": 9.84, "gamma": 90.0}}}, "values": {"surface_energy_J_per_m2": 1.22, "work_function_eV": 3.36, "tensile_surface_stress_averaged_over_directions_N_per_m": 1.2, "outer_atoms_move_out_from_slab_middle_A": {"Zn": {"least": -0.14, "greatest": -0.02}, "Rh": -0.14, "La": -0.04, "Ni": -0.21}}, "ground_state": {"method": "r²SCAN", "program": "dft", "energy_above_hull_meV_per_atom": 12, "magnetic_order": "none"}, "run_times": {"this_property": ["The learned potential PET-OMat, first guess at the structure, which DFT may not use (8 atoms): 9 s on 4 vCPUs (AMD EPYC).", "The learned potential PET-OMat, screening and relaxations of candidate slabs, 3 runs (at most 112 atoms): from 25 s (1 face) to 4.3 min (13 faces) on 16 vCPUs (AMD EPYC), summing to 5.3 min.", "r²SCAN relaxation in a fixed cell, 5 runs (cell with vacuum): from 45 s (24 atoms, 45 k-points, 5 steps) to 3.0 min (48 atoms, 25 k-points, 7 steps) on 16 vCPUs (Intel Xeon), summing to 8.9 min.", "r²SCAN single point, 10 runs: from 27 s (8 atoms, 1,764 k-points) to 2.6 min (48 atoms, 56 k-points, cell with vacuum) on 16 vCPUs (Intel Xeon), summing to 14 min.", "Together these used 7.5 vCPU-hours.", "These runs were for 5 cuts of its faces together."]}}